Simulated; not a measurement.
{"formula": "La4MgNi2", "space_group": "Cc", "property": "orbital make-up of the electronic states", "method": {"name": "r²SCAN, with Löwdin's projections of the states", "program": "our DFT code", "known_error": "In our tests on 61 crystals, our DFT code and VASP agreed within 0.05 eV on a centre and 1 point on a share nine times in ten, but another choice of orbitals often changes a share by 10 to 60% of itself, and typically moves a centre by 0.1 eV, or by 0.3 for an early metal's d and 0.7 for a metal's p."}, "notes": ["Our DFT code projects the states on free atoms' orbitals, made orthogonal by Löwdin's method, and our own script averages over energy, so counts and shares are approximate.", "A shell's centre is the mean energy of the middle 80% of its filled states, over all its element's atoms, and its marks are the means around their 10% and 90% points. Its count includes its share of the bonds, so a formally empty shell has one too.", "Energies are from the Fermi level, and states are counted down to −12 eV, or −17 for La 5d. A shell may have gaps between its marks, so its centre is a mean and needn't be a level. Weight in a distant band can pull a mark far out, and the centre too.", "Densities of states are of both spins, and are converged to about 5%, except beside narrow peaks and in dips. Those at the Fermi level are averaged over about 0.1 eV, so beside a steep edge they take in its tail.", "The rest of the states lies in shells that aren't named, such as most elements' outer s, or in no orbital, as between the atoms. Most metals' empty p shells aren't projected on, so their neighbours' counts and shares take in part of that weight.", "The d shell of La is wide enough to take in part of the neighbours' states, so its weight in the filled states and at the Fermi level can be too high.", "The f shell of La is empty in the free atom, so its count is mixed in from other states, and its weight in the filled states and at the Fermi level depends much on the projection."], "structure": {"cell": {"a": 8.529, "b": 16.187, "c": 7, "beta": 127.05}, "sites": [["La", "4a", 0, 0.0197, 0], ["La", "4a", 0.0012, 0.4199, 0.6602], ["La", "4a", 0.2806, 0.2879, 0.2365], ["La", "4a", 0.4337, 0.2865, 0.867], ["Mg", "4a", 0.3627, 0.1134, 0.5798], ["Ni", "4a", 0.129, 0.1555, 0.8119], ["Ni", "4a", 0.2119, 0.4113, 0.4981]], "relaxed_in": "r²SCAN", "starting_structure": "a calculated one from the Alexandria database"}, "values": {"filled_shells": {"La 5d": {"electrons_per_atom": 2.5, "centre_eV": -1.51, "lower_mark_eV": -3.0, "upper_mark_eV": -0.2}, "La 4f": {"electrons_per_atom": 0.2, "centre_eV": -1.36, "lower_mark_eV": -2.5, "upper_mark_eV": -0.2}, "Ni 3d": {"electrons_per_atom": 8.8, "centre_eV": -2.03, "lower_mark_eV": -2.5, "upper_mark_eV": -1.5}}, "states_at_the_fermi_level_per_eV_per_atom": 0.94, "mean_states_per_eV_per_atom_in_ranges_from_the_fermi_level": {"−1.5 to 0 eV": 0.77, "−0.3 to 0 eV": 0.94, "0 to 0.3 eV": 0.97, "0 to 1.5 eV": 1.17}, "shares_at_the_fermi_level_percent": {"La 5d": 67, "Ni 3d": 9, "La 4f": 7, "the rest": 18}, "states_at_the_fermi_level_per_eV_per_atom_of_its_element": {"La 5d": 1.1, "La 4f": 0.11, "Ni 3d": 0.29}}, "ground_state": {"method": "r²SCAN", "program": "our DFT code", "energy_above_hull_meV_per_atom": 71, "magnetic_order": "none"}, "notes_on_the_results": {"notes": ["Within 1.5 eV of the Fermi level the density of states, per eV and atom and averaged over about 0.1 eV, is highest (1.44) at +1.35 eV. Within 1.5 eV of the Fermi level it is lowest (0.35) at −1.40 eV."]}, "run_times": {"this_property": ["Our DFT code, r²SCAN single point with density of states (14 atoms, 6×6×6 k-mesh, 11×11×11 k-mesh for the density of states): 8.2 min on 16 vCPUs (Intel Xeon)."]}}